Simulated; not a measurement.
{"formula": "Al(OH)2Br·2H2O", "space_group": "C2/c", "property": "electric field gradients and quadrupole couplings", "method": {"name": "r²SCAN+rVV10", "program": "dft", "known_error": "In our tests on 74 crystals, 83 quadrupole couplings of various elements lay typically 10% from the measured ones, and within 25% four times in five, though small ones can be far off."}, "notes": ["The gradients are for atoms at rest. Vzz is the tensor's principal value of largest size. A coupling is the size of eQVzz/h, for the isotope's tabulated quadrupole moment Q (Stone, IAEA, INDC(NDS)-0833, 2021). A site's number counts its element's sites in the structure's order.", "Our tests had no ²H. Where water or a CH₃, NH₃ or NH₄ group turns, a measured coupling is an average, and can be far smaller.", "The remaining notes are on the crystal's structure and ground state.", "The gap in r²SCAN+rVV10 is typically 20 to 30% too narrow, by our tests."], "structure": {"cell": {"a": 9.068, "b": 13.168, "c": 5.142, "beta": 122.93}, "sites": [["Al", "4e", 0, 0.0502, 0.25], ["O", "8f", 0.1312, 0.0403, 0.6764], ["O", "8f", 0.1448, 0.1639, 0.2708], ["H", "8f", 0.0902, 0.2162, 0.1094], ["H", "8f", 0.2386, 0.0741, 0.8271], ["H", "8f", 0.2576, 0.1493, 0.2962], ["Br", "4e", 0, 0.6553, 0.25]], "relaxed_in": "r²SCAN+rVV10", "starting_structure": "a measured one from the Crystallography Open Database"}, "values": {"sites": {"Al": {"Vzz_1e21_V_per_m2": -1.48, "asymmetry": 0.5, "isotope": "27Al", "quadrupole_coupling_size_MHz": 5.25, "highest_NQR_line_MHz": 1.51}, "O1": {"Vzz_1e21_V_per_m2": 12.4, "asymmetry": 0.59, "isotope": "17O", "quadrupole_coupling_size_MHz": 7.69, "highest_NQR_line_MHz": 2.18}, "O2": {"Vzz_1e21_V_per_m2": -15.0, "asymmetry": 0.61, "isotope": "17O", "quadrupole_coupling_size_MHz": 9.29, "highest_NQR_line_MHz": 2.62}, "H1": {"Vzz_1e21_V_per_m2": 3.52, "asymmetry": 0.14, "isotope": "2H", "quadrupole_coupling_size_MHz": 0.243, "highest_NQR_line_MHz": 0.191}, "H2": {"Vzz_1e21_V_per_m2": 4.24, "asymmetry": 0.06, "isotope": "2H", "quadrupole_coupling_size_MHz": 0.293, "highest_NQR_line_MHz": 0.224}, "H3": {"Vzz_1e21_V_per_m2": 3.68, "asymmetry": 0.13, "isotope": "2H", "quadrupole_coupling_size_MHz": 0.254, "highest_NQR_line_MHz": 0.199}, "Br": {"Vzz_1e21_V_per_m2": -3.01, "asymmetry": 0.78, "Vzz_axis": "along b", "isotope": "79Br", "quadrupole_coupling_size_MHz": 22.4, "highest_NQR_line_MHz": 12.3}}}, "ground_state": {"method": "r²SCAN+rVV10", "program": "dft", "energy_above_hull_meV_per_atom": 3, "magnetic_order": "none"}, "notes_on_the_results": {"notes": ["By Löwdin's projections, Br's p orbital along the axis of Vzz holds 1.89 electrons, and the two across it 1.86 each on average. These counts move charge from anions to cations, so they compare only between sites with like neighbours, and to about 0.03 electron. In our tests an imbalance of under 0.2 electron followed the gradient poorly."]}, "run_times": {"this_property": ["r²SCAN+rVV10 single point with electric field gradients (24 atoms, 160 k-points): 10 s on 16 vCPUs (AMD EPYC).", "r²SCAN+rVV10 single point (24 atoms, 160 k-points): 9 s on 16 vCPUs (AMD EPYC).", "Together these used 5.1 vCPU-minutes."]}}